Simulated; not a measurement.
{"formula": "LaCu3S3", "space_group": "P-31m", "property": "large polarons", "method": {"name": "r²SCAN, by Fröhlich's model and Feynman's solution of it, from the band masses, the Born charges and the vibrations at Γ", "program": "dft", "known_error": "In our tests on six simple semiconductors and halides, the electrons' coupling lay within 20% of the value that follows from measurements in five (listed by Devreese, arXiv:cond-mat/0004497) and was half of it in CuCl (whose measured phonon we took from memory), and holes, edges of d or f bands and compounds of Pb, Bi or Po weren't tested."}, "notes": ["Masses are in electron masses, at the polar phonons' energy from each band edge, and α is the Fröhlich coupling. The model leaves out short-range forces, which can trap a carrier whatever its α.", "The remaining notes are on the crystal's structure and ground state.", "r²SCAN puts Cu's and Ag's filled d levels too high, so such a compound's gap is typically 0.6 to 1.1 eV too narrow, and can close."], "caution": "Some of these results are doubtful; see the notes after them.", "structure": {"cell": {"a": 6.75, "c": 6.672}, "sites": [["La", "2c", "1/3", "2/3", 0], ["Cu", "6k", 0.34, 0, 0.3729], ["S", "6k", 0.3296, 0, 0.7318]], "relaxed_in": "r²SCAN", "starting_structure": "a guess, made by putting other elements into another crystal's structure, and relaxing or resizing it with learned potentials"}, "values": {"electron_frohlich_coupling": 0.934, "electron_polaron_binding_meV": 29, "electron_polaron_mass_m_e": 0.99, "hole_frohlich_coupling": 0.852, "hole_polaron_binding_meV": 27, "hole_polaron_mass_m_e": 0.91, "mean_longitudinal_polar_phonon_meV": 31}, "ground_state": {"method": "r²SCAN", "program": "dft", "energy_above_hull_meV_per_atom": 38, "magnetic_order": "none"}, "notes_on_the_results": {"notes": ["ε∞ is 8.85 and ε₀ is 15.0, and 1/ε∞ − 1/ε₀, as a mean over directions, is 0.0462. The longitudinal polar modes that screen most lie between 28 and 36 meV.", "Electrons, at L: the conductivity mass is 0.82, and α uses ⟨√m⟩² = 0.91. Summed over the polar modes, α is 0.93, and with a mean phonon of 31 meV the length √(ħ/2mω) is 11.7 Å. The polaron is bound by 29.2 meV, and its mass is 0.99. With the band's anisotropy, the coupling is taken to add to the polaron's mass as α = 1.06 would in a round band. By direction and band, the masses run from about 0.56 to 2.6 or more, so one mass stands for them only roughly.", "Holes, at Γ: the conductivity mass is 0.78, and α uses ⟨√m⟩² = 0.76, over 2 bands. Summed over the polar modes, α is 0.85, and with a mean phonon of 31 meV the length √(ħ/2mω) is 12.8 Å. The polaron is bound by 26.7 meV, and its mass is 0.91. By direction and band, the masses run from about 0.27 to 1.7 or more, so one mass stands for them only roughly.", "With so narrow a calculated gap, ε∞ and a light band's mass can be far off, and the polarons' values with them."]}, "run_times": {"this_property": ["r²SCAN DFPT Γ-point phonons, permittivity and Born charges with their ground state (14 atoms, 4×4×4 k-mesh, further k-points of its own for the field's response): 70 s on 16 vCPUs (Intel Xeon).", "r²SCAN single point with band energies, 2 runs (14 atoms, 4×4×4 k-mesh): 13 s (bands at 56 k-points) and 17 s (bands at 98 k-points) on 16 vCPUs (Intel Xeon).", "Together these used 27 vCPU-minutes."]}}